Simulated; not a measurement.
{"formula": "TiNbC", "space_group": "R-3m", "property": "Bader charges", "method": {"name": "r²SCAN, with Bader's analysis of the density", "program": "our DFT code", "known_error": "In our tests on over 100 crystals, our DFT code's and VASP's mean charges of an element differed by 0.01 e in the median, and by about 0.3 e at most, in perchlorates, where our DFT code's match a calculation with all the electrons."}, "notes": ["A Bader charge is not an oxidation state: in a salt it's usually smaller, and in an alloy it also counts how the atoms share the space.", "Our own script averages the atoms' charges, and gives any maximum of the density on a bond between two like atoms of a non-metal or metalloid to those atoms.", "Electrons between the atoms, as in an electride, count as an atom's unless the density has a maximum there."], "structure": {"cell": {"a": 3.112, "c": 29.419}, "sites": [["Ti", "6c", 0, 0, 0.1233], ["Nb", "6c", 0, 0, 0.3772], ["C", "6c", 0, 0, 0.247]], "relaxed_in": "r²SCAN", "starting_structure": "a calculated one from the Alexandria database"}, "values": {"mean_charges_e": {"Ti": 1.14, "Nb": 0.93, "C": -2.07}, "mean_basin_volumes_Å3": {"Ti": 12.8, "Nb": 15.8, "C": 12.6}}, "ground_state": {"method": "r²SCAN", "program": "our DFT code", "energy_above_hull_meV_per_atom": 70, "magnetic_order": "none"}, "run_times": {"this_property": ["Our DFT code, r²SCAN single point with Bader charges (6 atoms, 1,024 k-points): 15 s on 4 vCPUs (AMD EPYC)."]}}